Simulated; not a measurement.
{"formula": "ZnSnAs2", "space_group": "I-42d", "property": "an insulator's gap by self-consistent GW, with excitons in the screening", "method": {"name": "QSGW with the vertex, starting from the crystal as relaxed in r²SCAN+rVV10", "program": "VASP 6.6.1; our DFT code", "as_run": ["QSGW with the vertex, by VASP on top of our DFT code's G₀W₀, on the structure that r²SCAN+rVV10 relaxed in our DFT code, without spin–orbit coupling or phonons. Starting from HSE06, the levels and orbitals are iterated in both G and the screening, first plainly and then with the attraction between electrons and holes in the screening."], "by_quantity": ["band gap, least direct gap: QSGW with the vertex"], "in_general": "Quasiparticle self-consistent GW, with a vertex that adds the attraction between electrons and holes to its screening, and so removes most of plain QSGW's excess. A like method missed measured gaps by 0.3 eV on average over 101 crystals (Großmann and colleagues, 2025). Spin–orbit coupling and phonons, which both narrow gaps, are left out. Our DFT code calculates the first step and VASP the further cycles. Our own scripts extrapolate the first step in plane waves and k-points, add the cycles' change, corrected for their coarse mesh, and interpolate onto denser bands."}, "notes": ["QSGW with the vertex, by VASP on top of our DFT code's G₀W₀, on the structure that r²SCAN+rVV10 relaxed in our DFT code, without spin–orbit coupling or phonons. Starting from HSE06, the levels and orbitals are iterated in both G and the screening, first plainly and then with the attraction between electrons and holes in the screening.", "The attraction between electrons and holes makes the electrons screen more strongly, and that is what narrows the gap.", "Spin–orbit coupling on Sn can narrow the gap by tenths of an eV or more where its p or d states form a band edge, above all a degenerate one."], "structure": {"cell": {"a": 5.84, "c": 11.715}, "sites": [["Zn", "4a", 0, 0, 0], ["Sn", "4b", 0, 0, 0.5], ["As", "8d", 0.2262, 0.25, 0.125]], "relaxed_in": "r²SCAN+rVV10", "starting_structure": "a measured one from the Crystallography Open Database"}, "values": {"band_gap_by_QSGW_with_the_vertex_in_eV": 0.85, "least_direct_gap_by_QSGW_with_the_vertex_in_eV": 0.85}, "notes_on_the_results": {"notes": ["Band gap by QSGW with the vertex: 0.85 eV, direct, at Γ.", "Between the two edge states HSE06 gives a gap of 0.76 eV, one step of GW from it gives 0.90, QSGW gives 0.93 and QSGW with the vertex gives 0.85.", "Convergence: the first step is our DFT code's, extrapolated in its k-mesh and basis, with a remainder that is fitted to higher cutoffs in small cells. What the cycles add to it is VASP's, on 9 k-points with the screening cut off at 100 eV. A cutoff of 140 eV with more empty bands iterated, on a coarser mesh, changes that by 0.00 eV, which is included. The vertex's step is from 9 k-points, with 36 filled bands and 30 empty ones. The numerical error is about ±0.11 eV, its largest part from the first step's extrapolations."], "on_the_method": {"caveats": ["The vertex's step is from 9 k-points, with 36 filled bands and 30 empty ones. The numerical error is about ±0.11 eV, its largest part from the first step's extrapolations."], "uncertainty_of_the_calculation": {"band gap": "0.11 eV"}}}, "run_times": {"this_calculation": ["Our DFT code, HSE06 ground state for G₀W₀, with its SCF unconverged (8 atoms, 32 k-points): 52 s on 4 vCPUs (Intel Xeon).", "Our DFT code, G₀W₀@HSE06 quasiparticle energies with their ground state, 2 runs (8 atoms, 510 bands, 100 eV screening cutoff): 2.9 min (4 k-points) and 49 min (32 k-points) on 4 vCPUs.", "Our DFT code, G₀W₀@HSE06 quasiparticle energies with their ground state, 4 runs (8 atoms): from 4.3 min (4 k-points, 560 bands, 105 eV screening cutoff) to 22 min (75 k-points, 510 bands, 100 eV screening cutoff) on 16 vCPUs, summing to 53 min.", "Our DFT code, r²SCAN+rVV10 single point with band energies, 2 runs (8 atoms, 147 k-points): 12 s (bands at 2 k-points) and 17 s (bands at 11 k-points) on 4 vCPUs."]}}